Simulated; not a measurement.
{"formula": "GeSi2As3", "space_group": "C2/m", "property": "point defect", "of": {"defect": "S on As's site", "site": ["As", "4i", 0.3344, 0, 0.3269]}, "method": {"name": "DD-RSH-CAM supercell at one k-point, with the atoms held where r²SCAN+rVV10 left them after a search in PBEsol, and corrected for its size", "program": "VASP 6.6.1, with our DFT code for the band gap and the permittivities, and pydefect 0.10.1 for the correction", "known_error": "Seventeen donors' levels were 0.19 eV from measured ones on average, but the six deeper than 0.1 eV were 0.4 off and the worst 1.7."}, "notes": ["Charges from +1 to −1 were calculated, in a supercell of 48 atoms whose images lie 9.8 Å apart. There, at one mean-value k-point, away from Γ, VASP relaxed 13 defect structures with PBEsol, and then, with r²SCAN+rVV10, the best at each charge that the defect held. A relaxation stops, often at its first step in the second functional, once it is predicted to gain under 4 meV more in the first or 8 meV in the second, and that gain is counted. One that runs out of steps may have up to 50 meV left. The size correction (after Kumagai and Oba) uses a static permittivity of 8.8 to 12.5 by axis. Of three sites it is on the one that is lowest at a charge of +1, by 0.06 and 0.07 eV in PBEsol. Its other charges were started only there, and on another site its levels may differ.", "Only the nearest neighbours are listed, so longer bonds may be left out.", "A shallow level's depth isn't the hybrid's own, since the model takes its mass and permittivity from the study in r²SCAN."], "caution": "The crystal's structure or ground state is in some doubt; see the notes after the results.", "structure": {"cell": {"a": 16.132, "b": 3.707, "c": 9.63, "beta": 105.05}, "sites": [["Ge", "4i", 0.0682, 0, 0.0923], ["Si", "4i", 0.262, 0, 0.7066], ["Si", "4i", 0.3683, 0, 0.582], ["As", "4i", 0.0388, 0, 0.3325], ["As", "4i", 0.3344, 0, 0.3269], ["As", "4i", 0.3426, 0, 0.9507]], "relaxed_in": "r²SCAN+rVV10", "starting_structure": "a calculated one from the Open Quantum Materials Database"}, "values": {"host_band_gap_eV": 1.29, "stable_charges": [1, 0], "transition_levels": [{"charges": "+1/0", "above_valence_band_eV": 1.25, "below_conduction_band_eV": 0.04, "kind": "shallow donor"}]}, "ground_state": {"method": "r²SCAN+rVV10", "program": "our DFT code", "energy_above_hull_meV_per_atom": 0, "magnetic_order": "none"}, "notes_on_the_results": {"notes": ["VASP then ran DD-RSH-CAM on three of the defect's structures and on the perfect cell, with the atoms held. Those are the states that were stable in r²SCAN or might become so, and the hybrid hasn't tested any other charge. The valence-band top is the perfect cell's highest level, moved by r²SCAN's step from its k-point to the true top, and the gap of 1.3 eV is DD-RSH-CAM's by our DFT code. DD-RSH-CAM's share of exact exchange falls from 100% at short range to 10% at long range, which is the inverse of the crystal's electronic permittivity, and is half way between at 0.4 Å.", "As the Fermi level rises through the gap, the defect's charge goes from +1 to 0. (+1/0) is shallow: no deeper state of its electron was found, and a hydrogen-like model with a calculated band mass of 0.39 free-electron masses binds it by roughly 0.044 eV. No negative state was found to be stable in the gap (though the crossing (+1/−1) lies only 0.10 eV inside the conduction band).", "Counting from the valence-band top, the study from r²SCAN+rVV10's energies, in HSE06's gap of 1.3 eV, has (+1/0) shallow, about 0.044 eV from the conduction-band bottom by a hydrogen-like model.", "At a charge of +1, it has 3 Si at 2.25 to 2.31 Å, where As had 3 Si at 2.38 Å, and lies 0.4 Å off the site.", "In DD-RSH-CAM some of the charge is in a band at a charge of 0, so that state is left out.", "These further numbers aren't settled. A state at a charge of 0 isn't counted, since some of the charge is in a band. If it is counted, then by DD-RSH-CAM's own states, at +1, 0 and −1, (+1/0) lies 0.07 eV inside the conduction band. The energy of so spread an electron depends on the cell. At its one k-point, the perfect crystal's lowest empty level lies 0.50 eV above the conduction-band bottom, and the electron gains up to 0.17 eV by exchange with itself.", "The remaining notes are on the crystal's structure and ground state.", "At its size, the gap in r²SCAN+rVV10 is typically 20 to 40% too narrow, by our tests, and can be under half the real one."]}, "run_times": {"this_property": ["Our DFT code, r²SCAN DFPT permittivity and Born charges with their ground state (12 atoms, 96 k-points, further k-points of its own for the field's response): 91 s on 16 vCPUs (AMD EPYC).", "Our DFT code, RPA@r²SCAN dielectric matrix at one q-point with its ground state (12 atoms, 3 k-points, 1,160 empty bands, 150 eV screening cutoff): 19 s on 16 vCPUs (AMD EPYC).", "Our DFT code, DD-RSH-CAM single point (12 atoms, 60 k-points): 1.7 min on 16 vCPUs (AMD EPYC).", "Our DFT code, DD-RSH-CAM's screened stand-in single point with band energies (12 atoms, 60 k-points, bands at 4 k-points): 2.4 min on 16 vCPUs (AMD EPYC).", "Our DFT code, r²SCAN single point, 2 runs (12 atoms): 7 s (36 k-points) and 13 s (144 k-points) on 4 vCPUs (AMD EPYC).", "Our DFT code, r²SCAN single point with band energies (12 atoms, 36 k-points, bands at 90 k-points): 5 s on 16 vCPUs (AMD EPYC).", "Our DFT code, r²SCAN single point with band energies, 2 runs (12 atoms, 36 k-points): 13 s (bands at 32 k-points) and 16 s (bands at 45 k-points) on 4 vCPUs (AMD EPYC).", "Our DFT code, HSE06 single point with band energies (12 atoms, 60 k-points, bands at 4 k-points): 2.5 min on 16 vCPUs (AMD EPYC).", "Our DFT code, r²SCAN single point with band energies (12 atoms, 81 k-points, bands at 4 k-points): 12 s on 4 vCPUs (AMD EPYC).", "Our DFT code, r²SCAN DFPT Γ-point phonons, permittivity and Born charges with their ground state (12 atoms, 96 k-points, further k-points of its own for the field's response): 1.9 min on 16 vCPUs (AMD EPYC).", "pydefect, finite-size charge corrections, 14 runs: 2 to 4 s each on 4 vCPUs (Intel Xeon), summing to 36 s.", "Its runs, timed or not, include those on the perfect crystal, and the semilocal search for the defect's structures."]}}